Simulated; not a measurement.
{"formula": "AlTe2", "space_group": "C2/m", "property": "orbital make-up of the electronic states", "method": {"name": "r²SCAN+rVV10, with Löwdin's projections of the states", "program": "our DFT code", "known_error": "In our tests on 61 crystals, our DFT code and VASP agreed within 0.05 eV on a centre and 1 point on a share nine times in ten, but another choice of orbitals often changes a share by 10 to 60% of itself, and typically moves a centre by 0.1 eV, or by 0.3 for an early metal's d and 0.7 for a metal's p."}, "notes": ["Our DFT code projects the states on free atoms' orbitals, made orthogonal by Löwdin's method, and our own script averages over energy, so counts and shares are approximate.", "A shell's centre is the mean energy of the middle 80% of its filled states, over all its element's atoms, and its marks are the means around their 10% and 90% points. Its count includes its share of the bonds, so a formally empty shell has one too.", "Energies are from the valence-band top, and states are counted down to −17 eV. A shell may have gaps between its marks, so its centre is a mean and needn't be a level. Weight in a distant band can pull a mark far out, and the centre too.", "The shares of the highest filled and the lowest empty state are means over any states that are degenerate with them. Those within 0.3 eV can differ, since a flatter band nearby can outweigh that state.", "The rest of the states lies in shells that aren't named, such as most elements' outer s, or in no orbital, as between the atoms.", "These states are calculated without spin–orbit coupling, which would split Te 5p."], "caution": "The crystal's structure or ground state is in some doubt; see the notes after the results.", "values": {"filled_shells": {"Al 3p": {"electrons_per_atom": 1.9, "centre_eV": null, "lower_mark_eV": null, "upper_mark_eV": -1.7}, "Te 5s": {"electrons_per_atom": 1.8, "centre_eV": -11.19, "lower_mark_eV": -12.8, "upper_mark_eV": -6.3}, "Te 5p": {"electrons_per_atom": 4.3, "centre_eV": -2.88, "lower_mark_eV": -5.6, "upper_mark_eV": -0.8}}, "shares_within_0.3_eV_of_the_valence_band_top_percent": {"Te 5p": 95, "Al 3p": 2, "the rest": 3}, "shares_within_0.3_eV_of_the_conduction_band_bottom_percent": {"Te 5p": 57, "Al 3p": 15, "Te 5s": 6, "the rest": 21}, "shares_of_the_highest_filled_state_percent": {"Te 5p": 96, "Al 3p": 1, "the rest": 3}, "shares_of_the_lowest_empty_state_percent": {"Te 5p": 66, "Al 3p": 16, "Te 5s": 9, "the rest": 9}}, "structure": {"cell": {"a": 12.864, "b": 3.939, "c": 8.953, "beta": 126.19}, "sites": [["Al", "4i", 0.1095, 0, 0.3616], ["Te", "4i", 0.3205, 0, 0.3749], ["Te", "4i", 0.5492, 0, 0.8961]], "relaxed_in": "r²SCAN+rVV10", "starting_structure": "a calculated one from the Alexandria database"}, "ground_state": {"method": "r²SCAN+rVV10", "program": "our DFT code", "energy_above_hull_meV_per_atom": 99, "magnetic_order": "none"}, "notes_on_the_results": {"notes": ["Part of Al 3p lies far down, among the s bands, which pull its lower mark down to −12.0 eV, and can pull its centre too, which comes out at −5.37 eV, so neither is given as a value.", "The remaining notes are on the crystal's structure and ground state.", "The crystal's relaxation moved far from the starting structure.", "In r²SCAN+rVV10, a gap as narrow as this crystal's is often half the real one, or less."]}, "run_times": {"this_property": ["Our DFT code, r²SCAN+rVV10 single point with density of states (6 atoms, 8×8×8 k-mesh, 15×15×15 k-mesh for the density of states): 35 s on 16 vCPUs (AMD EPYC)."]}}